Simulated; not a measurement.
{"formula": "Cs2TeBr6", "space_group": "Fm-3m", "property": "the gap and the moments in a hybrid functional", "method": {"name": "a hybrid functional, starting from the crystal as relaxed in r²SCAN+rVV10", "program": "dft", "settings": {"hybrid": "PBE0"}, "run_in": "PBE0", "as_run": ["The DFT code calculated the crystal as relaxed in r²SCAN+rVV10, with no atom moved, in PBE0, which has 25% exact exchange at every range, with the rest of exchange and correlation from PBE."], "in_general": "Bands and any moments are made self-consistent in the hybrid from the ground state's magnetic order, with atoms held and without spin–orbit coupling. The less a crystal screens, the more exact exchange it needs. In our tests against 125 nonmagnetic solids' measured gaps, HSE06 was mostly nearer where PBE0 gave under 5 eV, which averaged 0.5 too wide. PBE0 was nearer above. Beyond 6.5 eV both fell short. The DFT code gives the levels and the moments, and our own scripts find the band edges among them."}, "notes": ["The DFT code calculated the crystal as relaxed in r²SCAN+rVV10, with no atom moved, in PBE0, which has 25% exact exchange at every range, with the rest of exchange and correlation from PBE."], "structure": {"cell": {"a": 10.866}, "sites": [["Cs", "8c", 0.25, 0.25, 0.25], ["Te", "4a", 0, 0, 0], ["Br", "24e", 0.2499, 0, 0]], "relaxed_in": "r²SCAN+rVV10", "starting_structure": "a measured one from the Crystallography Open Database"}, "values": {"band_gap_by_PBE0_in_eV": 3.15}, "notes_on_the_results": {"notes": ["Band gap (PBE0): 3.15 eV, indirect, from W to L. The least direct gap is 3.45 eV, at L. r²SCAN+rVV10's own gap is 2.10 eV, and its least direct gap is 2.38 eV."]}, "run_times": {"this_calculation": ["PBE0 single point with band energies (9 atoms, 3×3×3 k-mesh, bands at 3 k-points): 40 s on 16 vCPUs (Intel Xeon)."]}}